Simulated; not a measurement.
{"formula": "TiAg3Au6", "space_group": "P2_1/m", "property": "orbital make-up of the electronic states", "method": {"name": "r²SCAN, with Löwdin's projections of the states", "program": "our DFT code", "known_error": "In our tests on 61 crystals, our DFT code and VASP agreed within 0.05 eV on a centre and 1 point on a share nine times in ten, but another choice of orbitals often changes a share by 10 to 60% of itself, and typically moves a centre by 0.1 eV, or by 0.3 for an early metal's d and 0.7 for a metal's p."}, "notes": ["Our DFT code projects the states on free atoms' orbitals, made orthogonal by Löwdin's method, and our own script averages over energy, so counts and shares are approximate.", "A shell's centre is the mean energy of the middle 80% of its filled states, over all its element's atoms, and its marks are the means around their 10% and 90% points. Its count includes its share of the bonds, so a formally empty shell has one too.", "Energies are from the Fermi level, and states are counted down to −12 eV, or −17 for Ti 3d. A shell may have gaps between its marks, so its centre is a mean and needn't be a level. Weight in a distant band can pull a mark far out, and the centre too.", "Densities of states are of both spins, and are converged to about 5%, except beside narrow peaks and in dips. Those at the Fermi level are averaged over about 0.1 eV, so beside a steep edge they take in its tail.", "These states are calculated without spin–orbit coupling, which would split Au 5d.", "The remaining notes are on the crystal's structure and ground state.", "r²SCAN can give a metal moments that are too large, or that the real one lacks, and can choose the wrong order."], "caution": "Some of these results are doubtful; see the notes after them.", "structure": {"cell": {"a": 9.059, "b": 4.133, "c": 9.259, "beta": 91.53}, "sites": [["Ti", "2e", 0.0529, 0.25, 0.3952], ["Ag", "2e", 0.2507, 0.25, 0.993], ["Ag", "2e", 0.4506, 0.25, 0.5991], ["Ag", "2e", 0.6522, 0.25, 0.2032], ["Au", "2e", 0.1398, 0.25, 0.69], ["Au", "2e", 0.3496, 0.25, 0.3], ["Au", "2e", 0.5488, 0.25, 0.9003], ["Au", "2e", 0.7623, 0.25, 0.5034], ["Au", "2e", 0.8478, 0.25, 0.8021], ["Au", "2e", 0.9531, 0.25, 0.1038]], "relaxed_in": "r²SCAN", "starting_structure": "a calculated one from the Alexandria database"}, "values": {"filled_shells": {"Ti 3d": {"electrons_per_atom": 2.9, "centre_eV": -2.07, "lower_mark_eV": -5.9, "upper_mark_eV": -0.2}, "Ag 4d": {"electrons_per_atom": 9.9, "centre_eV": -4.6, "lower_mark_eV": -6.2, "upper_mark_eV": -3.0}, "Au 5d": {"electrons_per_atom": 9.7, "centre_eV": -4.59, "lower_mark_eV": -6.4, "upper_mark_eV": -2.7}}, "states_at_the_fermi_level_per_eV_per_atom": 0.34, "mean_states_per_eV_per_atom_in_ranges_from_the_fermi_level": {"−1.5 to 0 eV": 0.36, "−0.3 to 0 eV": 0.36, "0 to 0.3 eV": 0.36, "0 to 1.5 eV": 0.48}, "shares_at_the_fermi_level_percent": {"Ti 3d": 37, "Au 5d": 15, "Ag 4d": 3, "the rest": 45}, "states_at_the_fermi_level_per_eV_per_atom_of_its_element": {"Ti 3d": 1.26, "Ag 4d": 0.034, "Au 5d": 0.085}}, "ground_state": {"method": "r²SCAN", "program": "our DFT code", "energy_above_hull_meV_per_atom": 38, "magnetic_order": "antiferromagnetic", "kind_of_order_is_decided_in_this_method": false}, "notes_on_the_results": {"notes": ["Within 1.5 eV of the Fermi level the density of states, per eV and atom and averaged over about 0.1 eV, is highest (0.60) at +1.00 eV. Within 1.5 eV of the Fermi level it is lowest (0.27) at −1.15 eV.", "The rest of the states lies in shells that aren't named, such as most elements' outer s, or in no orbital, as between the atoms. At the Fermi level it is so large that the named shells are a poor description. Most metals' empty p shells aren't projected on, so their neighbours' counts and shares take in part of that weight.", "The remaining notes are on the crystal's structure and ground state.", "The magnetic order is undecided, since the lowest states are too close to rank with confidence."]}, "run_times": {"this_property": ["Our DFT code, r²SCAN single point with density of states (40 atoms, 81 k-points, 480-point k-mesh for the density of states, spin-polarised): 15 min on 16 vCPUs (Intel Xeon)."]}}